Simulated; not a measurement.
{"formula": "AcTcPO", "space_group": "P4/nmm", "property": "magnetic ground state among collinear orders", "method": {"name": "r²SCAN", "program": "dft", "known_error": "On metals with no moment on V to Ni or in an f shell in our tests, it told rightly whether a magnet has a net moment or is an antiferromagnet in 4 of 7, gave moments to 7 of 18 that have no magnetic order, and made weak magnets' moments several times too large."}, "notes": ["The moments are spins alone, and a site's is that within a sphere whose radius is about 0.4 of its atom's shortest bond.", "The values with spin–orbit coupling rest on a further run, with no atom moved and the spins started along c. All the others leave it out."], "caution": "Some of these results are doubtful; see the notes after them.", "structure": {"origin_choice": 2, "cell": {"a": 4.165, "c": 8.791}, "sites": [["Ac", "2c", 0.25, 0.25, 0.3519], ["Tc", "2a", 0.75, 0.25, 0], ["P", "2c", 0.25, 0.25, 0.8764], ["O", "2b", 0.75, 0.25, 0.5]], "relaxed_in": "r²SCAN", "starting_structure": "a calculated one from the Alexandria database"}, "values": {"magnetic_order": "ferromagnetic", "kind_of_order_is_decided_in_this_method": false, "net_moment_μB_per_formula_unit": 0.33, "magnetisation_T": 0.05, "site_moments_μB": {"Tc": 0.26}, "spin_polarisation_at_fermi_level_percent": -26, "with_spin_orbit": {"sizes_of_spin_moments_μB": {"Tc": 0.32}, "net_spin_moment_μB_per_formula_unit": 0.42}, "without_it_on_the_same_k_points": {"sizes_of_spin_moments_μB": {"Tc": 0.32}, "net_spin_moment_μB_per_formula_unit": 0.42}, "list_of_orders": [{"order": "parallel spins", "energy_meV_per_magnetic_atom": 0}, {"order": "no moments", "energy_meV_per_magnetic_atom": 2.9}]}, "ground_state": {"method": "r²SCAN", "program": "dft", "energy_above_hull_meV_per_atom": 0}, "notes_on_the_results": {"notes": ["By their coarse meshes of k-points, the list's energies can be several meV off.", "The polarisation is averaged over about 0.1 eV, and is negative since it favours the minority spin.", "The magnetic order is undecided, since the lowest states are too close to rank with confidence. One of them has no moments, and the values are for another. DFT often gives a metal weak moments that the real one lacks, so this one's may not be real.", "No state is clearly lower than this one, of those found from nine collinear starts. The list's distances and energies, per Tc, are from rougher runs with fewer k-points, on the structure relaxed from parallel spins. With the two compared states relaxed and with the full k-points, the best other state lies 3.3 meV per Tc higher. One rougher run, whose opposed spins are slight within the atomic spheres, ended 0.2 meV per Tc below parallel spins, and isn't counted among the other states."]}}